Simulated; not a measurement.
{"formula": "AlTi4N3", "space_group": "P6_3/mmc", "property": "a first look at the mean thermal expansion and, from orthorhombic up, each axis's", "method": {"name": "quasi-harmonic phonons in a learned potential, starting from the crystal as relaxed in r²SCAN", "program": "the learned potential PET-OMat", "settings": {"potential": "PET-OMat"}, "run_in": "PET-OMat", "by_quantity": ["bulk modulus: PET-OMat, Reuss's bound at 300 K, on a structure that the potential relaxed and DFT didn't", "Grüneisen parameter: PET-OMat, quasi-harmonic to first order, on a structure that the potential relaxed and DFT didn't, at 300 K", "heat capacity: PET-OMat, quasi-harmonic to first order, at constant pressure, on a structure that the potential relaxed and DFT didn't, at 300 K", "linear thermal expansion: PET-OMat, quasi-harmonic to first order, on a structure that the potential relaxed and DFT didn't, at 300 K; a mean over directions", "mean linear thermal expansion: PET-OMat, quasi-harmonic to first order, on a structure that the potential relaxed and DFT didn't; a mean over directions"], "in_general": "The potential, not DFT, relaxes the crystal, whose phonons are calculated with it pulled and pushed. Grüneisen's relation gives the expansion, at the volume of 0 K. A potential's phonons can change erratically with strain. Which axis expands most is often wrong. The potential gives the forces and stresses. Our own scripts relax the crystal and take its compliance and force constants by finite differences, phonopy interpolates those, and the scripts sum over the modes.", "caveats": ["This first-order formula was chosen here over the full quasi-harmonic one because it matched measured expansions better, and this crystal may have been among those compared."]}, "structure": {"cell": {"a": 2.98, "c": 23.405}, "sites": [["Al", "2c", "1/3", "2/3", 0.25], ["Ti", "4e", 0, 0, 0.1544], ["Ti", "4f", "1/3", "2/3", 0.0539], ["N", "2a", 0, 0, 0], ["N", "4f", "1/3", "2/3", 0.6052]], "relaxed_in": "r²SCAN", "starting_structure": "a measured one from the Crystallography Open Database"}, "values": {"mean_linear_thermal_expansion_at_300_K_by_a_learned_potential_in_10⁻⁶/K": 8.6, "mean_linear_thermal_expansion_from_300_to_1000_K_by_a_learned_potential_in_10⁻⁶/K": 10.1, "mean_Grüneisen_parameter_at_300_K_by_a_learned_potential": 1.7, "thermal_pressure_coefficient_at_300_K_by_a_learned_potential_in_MPa/K": 4.77, "Reuss_bulk_modulus_at_300_K_by_a_learned_potential_in_GPa": "182.4 (and 191.1 at 0 K without vibrations)", "heat_capacity_at_constant_pressure_at_300_K_by_a_learned_potential_in_J/(K·mol_of_atoms)": 19.7, "thermal_expansion_along_a_at_300_K_by_a_learned_potential_in_10⁻⁶/K": 9.1, "thermal_expansion_along_b_at_300_K_by_a_learned_potential_in_10⁻⁶/K": 9.1, "thermal_expansion_along_c_at_300_K_by_a_learned_potential_in_10⁻⁶/K": 7.5}, "notes_on_the_results": {"notes": ["Thermal expansion, quasi-harmonic to first order, in the learned potential PET-OMat, which learned PBE. The potential itself relaxed the crystal, to 11.43 Å³ per atom, and every value here is for that structure, which DFT didn't relax. The phonons are on a dense mesh, with the crystal pulled and pushed a little. The axes are those of its cell in P6_3/mmc, with a = 3.00 and c = 23.40 Å. The values along them are very unsure: the length of our pulls alone can part two equivalent directions by 10 × 10⁻⁶/K, as it did when hcp Zr was treated as orthorhombic. It leaves out electrons, spins, defects, melting and other changes of phase, and any anharmonicity beyond the modes' shift with strain.", "At 300 K the mean linear coefficient is 8.6 × 10⁻⁶/K: 9.1 across c and 7.5 along c. The mean coefficient is 3.0 at 100 K, 6.8 at 200 K, 9.4 at 400 K, 9.9 at 500 K, 10.4 at 700 K, 10.6 at 1000 K and 10.7 at 1300 K, and averages 10.1 from 300 to 1000 K. The modes and the stiffness are kept as at 0 K, so a real crystal's coefficient usually rises further when hot.", "At 300 K the coefficient is the mean Grüneisen parameter, 1.70, times the heat capacity, 2.80 J/(K cm³), over three times the bulk modulus, 185.4 GPa by Reuss's bound, all at the volume that zero-point motion gives at 0 K. The first two multiply to the thermal pressure coefficient, by which the pressure rises at fixed volume: 4.77 MPa/K.", "The lowest third of the modes, at 197 cm⁻¹ on average and with 73% of their kinetic energy on Ti, have a Grüneisen parameter of 1.81, and add 3.6 × 10⁻⁶/K to the mean coefficient. For the middle third (317 cm⁻¹, 71% on Ti) those are 1.72 and 3.1, and for the highest (544 cm⁻¹, 94% on N) 1.50 and 1.9.", "If the cell were held, the thermal pressure would grow by 4.91 across c and 4.49 along c, in MPa/K. The compliances that turn that into strain, at the volume of 0 K, are S₁₁ + S₁₂ = 2.71, S₁₃ = −0.94 and S₃₃ = 3.73 per TPa.", "Zero-point motion changes the static crystal's volume by +0.80%, and warming to 300 K by a further +0.42%. That takes the bulk modulus from the static crystal's 191.1 GPa to 182.4. The heat capacity at 300 K is 19.4 J/(K·mol of atoms) at constant volume, and 19.7 at constant pressure."], "on_the_method": {"caveats": ["The phonons are on a dense mesh, with the crystal pulled and pushed a little. The axes are those of its cell in P6_3/mmc, with a = 3.00 and c = 23.40 Å. The values along them are very unsure: the length of our pulls alone can part two equivalent directions by 10 × 10⁻⁶/K, as it did when hcp Zr was treated as orthorhombic. It leaves out electrons, spins, defects, melting and other changes of phase, and any anharmonicity beyond the modes' shift with strain."]}}, "run_times": {"this_calculation": ["The learned potential PET-OMat, relaxation (16 atoms): 11 s on 4 vCPUs (Intel Xeon).", "The learned potential PET-OMat, relaxation, and quasi-harmonic phonons in supercells (16-atom unit cell): 4.4 min on 4 vCPUs (Intel Xeon).", "Together these used 18 vCPU-minutes."]}}